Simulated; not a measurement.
{"formula": "Sr2VS4", "space_group": "Pnn2", "property": "lattice thermal conductivity", "of": {"temperature_K": 600}, "method": {"name": "the phonons' Boltzmann equation with three-phonon, four-phonon and isotope scattering but none by spins, and wave-like tunnelling between branches, on forces from r²SCAN+rVV10", "program": "The DFT code, phono3py 4.13 and FourPhonon 1.3, with our own scripts for the force constants", "known_error": "In our tests near 300 K, some in PBEsol, crystals that were too anharmonic for this method or had imaginary modes came out at 0.3 to 4 times the measured value."}, "notes": ["The crystal is taken as perfectly ordered, and any mixing of its elements on one kind of site, as in a solid solution, would usually lower the conductivity, and greatly if their masses differ widely.", "The forces are those of the ferromagnetic state that was calculated, at 0 K. Heat that the spins carry is left out, and so is their scattering of phonons. That scattering would lower the lattice's part, above all where the spins are disordered. In our test at 300 K, MnF₂, MnO and MnTe, and NiO and Fe₂O₃ with a U, came out at 0.7 to 1.4 times their measured conductivities, but Cr₂O₃ at 3.4 times.", "An element's sites are numbered in the order in which the structure lists them.", "Wavevectors q are in the reciprocal axes of the conventional cell.", "The remaining notes are on the crystal's structure and ground state.", "Without a U, the gap in r²SCAN+rVV10 of a compound with moments on an open d shell can be several times too narrow.", "r²SCAN+rVV10 can choose the wrong magnetic order, or give one to a crystal that really has none."], "caution": "Some of these results are doubtful; see the notes after them.", "structure": {"cell": {"a": 9.695, "b": 10.181, "c": 7.206}, "sites": [["Sr", "2a", 0, 0, 0], ["Sr", "2b", 0, 0.5, 0.449], ["Sr", "4c", 0.2456, 0.1903, 0.527], ["V", "4c", 0.2447, 0.7751, 0.5187], ["S", "4c", 0.0605, 0.784, 0.3365], ["S", "4c", 0.0666, 0.2761, 0.8515], ["S", "4c", 0.2388, 0.5817, 0.6611], ["S", "4c", 0.2403, 0.9313, 0.7353]], "relaxed_in": "r²SCAN+rVV10", "starting_structure": "a calculated one from the Open Quantum Materials Database"}, "values": {"conductivity_W_per_m_K": null}, "ground_state": {"method": "r²SCAN+rVV10", "program": "dft", "energy_above_hull_meV_per_atom": 92, "magnetic_order": "ferromagnetic", "kind_of_order_is_decided_in_this_method": false}, "notes_on_the_results": {"notes": ["The conductivity isn't settled, since at 600 K the calculated widths of its phonons are on average 8.8% of their frequencies, and we trust this perturbation theory only up to 8%. The fitted force constants give no imaginary phonon.", "The solution itself came to 0.48 W/(m K), as a mean over directions. That and the figures below may be far off, and count as no values. In our tests, crystals that were too anharmonic mostly came out at 0.4 to 0.9 times their measured conductivities, but CuI at 4 times. The force constants were fitted to the forces in 36 randomly displaced supercells, with Born charges found by perturbation theory with PBEsol+U, on the crystal as relaxed in that, with a U of 2.4 eV on V.", "By direction, the solution came to 0.50 W/(m K) along a, 0.47 along b and 0.47 along c.", "The heat capacity is 1.59 MJ/(m³ K). In displacements as large as classical thermal motion's, the cubic forces are 27% of the harmonic ones. The strongest bonds set that figure, which says little of a loosely held atom. Over all the modes, most of which carry little heat, the phonons' widths are on average 8.8% of their frequencies. Four-phonon collisions make 18% of the scattering of those that carry the heat.", "Half of the heat is carried by phonons below 28 cm⁻¹, and nine tenths below 140, in a spectrum that reaches 462 and whose widest gap runs from 278 to 323. Half is carried by free paths of over 5.7 nm, in modes that hold 0.38% of the heat capacity. Half is carried by phonons that are faster than 2.0 km/s, and half by those that live longer than 2.5 ps. These medians follow whichever modes still carry the heat, so more scattering can raise them.", "By frequency, in steps of 50 cm⁻¹ from zero, the shares of the heat are 67, 16, 7, 2, 1, 1 and 2%, with 3% above 350. By branch, counted from the lowest at each wavevector, the first 6 carry 18, 29, 13, 4, 1 and 1%, and the other 78 together 33%.", "These are the 8 modes with the largest shares of the heat on this mesh of 225 wavevectors, each with its number of equivalent wavevectors, its frequency, speed and lifetime, and their joint share: branch 2 at q = (1/5, 0, 0), ×2, 19 cm⁻¹, 2.7 km/s, 17 ps, 6.2%; branch 2 at q = (0, 1/5, 0), ×2, 17 cm⁻¹, 2.5 km/s, 16 ps, 4.9%; branch 3 at q = (0, 1/5, 0), ×2, 25 cm⁻¹, 3.8 km/s, 6.3 ps, 4.4%; branch 3 at q = (0, 0, 1/9), ×2, 25 cm⁻¹, 4.5 km/s, 6.5 ps, 4.4%; branch 2 at q = (1/5, 0, 1/9), ×4, 22 cm⁻¹, 2.5 km/s, 6.7 ps, 3.3%; branch 1 at q = (0, 1/5, 1/9), ×4, 20 cm⁻¹, 2.2 km/s, 7.8 ps, 3.1%; branch 2 at q = (0, 0, 1/9), ×2, 12 cm⁻¹, 2.2 km/s, 17 ps, 2.8%; branch 2 at q = (0, 1/5, 1/9), ×4, 21 cm⁻¹, 2.3 km/s, 5.9 ps, 2.5%. The modes nearest Γ also stand for the longer waves that the mesh misses, so their shares, and those of the lowest frequencies, depend on the mesh. The four-phonon rates are sampled at random, so the lifetime and share of a mode that is scattered mostly that way can be far off.", "It would be 11% higher without four-phonon scattering, the same with one isotope of each element, and the same by relaxation times. Tunnelling between modes gives 56% of it, or 0.27 W/(m K), which is left out of the shares of the heat above. Our own correction for the longest sound waves, which phono3py's mesh samples poorly, gives 8% of the conductivity. In grains of 100 nm, whose walls scatter every phonon, it is 0.46 W/(m K), or 96% as much. That includes 0.27 W/(m K) of tunnelling, which was calculated again with the walls' scattering added to the modes' widths. Of the heat in those grains, tunnelling aside, half is carried below 33 cm⁻¹ and nine tenths below 156, and the lowest three branches carry 56%. With tunnelling, the conductivity within such a grain is 0.47 W/(m K) along a, 0.44 along b and 0.45 along c. Tunnelling isn't calculated again for the mean values without four-phonon scattering and with one isotope of each element, but is held at 0.27 W/(m K).", "By the fitted force constants, the lowest optical mode at Γ is 34 cm⁻¹, with 74% of its kinetic energy on Sr (45% on Sr2 and 23% on Sr1) and 22% on S (10% on S3); and the lowest mode of the waves that double the cell, at q = (0, 1/2, 1/2), is 15 cm⁻¹, with 76% of its kinetic energy on Sr (39% on Sr2 and 34% on Sr3) and 22% on S. Under 40 cm⁻¹ the fit can be off by tens of cm⁻¹, and can hide a weak instability. A mode can be low because its atoms are heavy, so these shares needn't show which atom is held most loosely.", "At 600 K its phonons are strongly damped. Heat then also shifts their frequencies, which is left out, and can change the value by a third or more.", "A separate calculation of its harmonic spectrum, by frozen waves, found no imaginary mode at its own wavevectors.", "The remaining notes are on the crystal's structure and ground state.", "The crystal's relaxation began in space group Ama2 with 14 atoms in the primitive cell, and didn't keep that symmetry."]}, "run_times": {"this_property": ["Drawing of randomly displaced supercells: 4 s on 4 vCPUs (AMD EPYC).", "r²SCAN+rVV10 single point, 24 runs (spin-polarised): from 4.8 min (224 atoms, 2×2×2 k-mesh) to 38 min (280 atoms, 12 k-points) on 32 vCPUs, summing to 5.5 h.", "r²SCAN+rVV10 single point, 16 runs (spin-polarised): from 4.2 min (168 atoms, 4 k-points) to 23 min (168 atoms, 12 k-points) on 16 vCPUs (Intel Xeon), summing to 3.5 h.", "PBEsol+U single point, 4 runs (spin-polarised): from 19 s (56 atoms, 2×2×2 k-mesh) to 86 s (56 atoms, 32 k-points) on 16 vCPUs (Intel Xeon), summing to 3.0 min.", "PBEsol+U search for the lowest filling of the orbitals (56 atoms, 2 k-points, spin-polarised, light settings): 5.6 min on 16 vCPUs (Intel Xeon).", "PBEsol+U relaxation (56 atoms, 16 k-points, spin-polarised, 6 steps): 2.6 min on 16 vCPUs (Intel Xeon).", "PBEsol+U single point with band energies, 3 runs (28 atoms, 60 k-points, spin-polarised): from 56 s (bands at 15 k-points) to 79 s (bands at 42 k-points) on 16 vCPUs (Intel Xeon), summing to 3.2 min.", "PBEsol+U DFPT permittivity and Born charges with their ground state (28 atoms, 60 k-points, further k-points of its own for the field's response, spin-polarised): 5.5 min on 16 vCPUs (Intel Xeon).", "phono3py and FourPhonon, phonon Boltzmann transport with three-phonon scattering and randomly sampled four-phonon processes, after a fit of force constants to given forces (28 atoms, 225 three-phonon q-points): 9.2 min on 16 vCPUs (AMD EPYC).", "Together these used 240 vCPU-hours."]}}